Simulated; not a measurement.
{"formula": "ZrCo6Ge6", "space_group": "P6/mmm", "property": "Bader charges", "method": {"name": "r²SCAN, with Bader's analysis of the density", "program": "our DFT code", "known_error": "In our tests on over 100 crystals, our DFT code's and VASP's mean charges of an element differed by 0.01 e in the median, and by about 0.3 e at most, in perchlorates, where our DFT code's match a calculation with all the electrons."}, "notes": ["Sites are numbered by element in the order of the structure's list, and are given only where an element's atoms differ by 0.05 e or more.", "A Bader charge is not an oxidation state: in a salt it's usually smaller, and in an alloy it also counts how the atoms share the space.", "Our own script averages the atoms' charges, and gives any maximum of the density on a bond between two like atoms of a non-metal or metalloid to those atoms.", "Electrons between the atoms, as in an electride, count as an atom's unless the density has a maximum there.", "The remaining notes are on the crystal's structure and ground state.", "r²SCAN puts the magnetic metals Cr, Fe and Co too low in energy beside many of their compounds, so one that has been made can seem unstable, most of all where that element is among its competing phases."], "structure": {"cell": {"a": 5.021, "c": 7.684}, "sites": [["Zr", "1a", 0, 0, 0], ["Co", "6i", 0.5, 0, 0.2504], ["Ge", "2c", "1/3", "2/3", 0], ["Ge", "2d", "1/3", "2/3", 0.5], ["Ge", "2e", 0, 0, 0.3404]], "relaxed_in": "r²SCAN", "starting_structure": "a measured one from the Crystallography Open Database"}, "values": {"mean_charges_e": {"Zr": 1.59, "Co": -0.18, "Ge": -0.09}, "charges_of_unlike_sites_e": {"Ge1": -0.34, "Ge2": 0.16, "Ge3": -0.08}, "mean_basin_volumes_Å3": {"Zr": 13.2, "Co": 11.3, "Ge": 14.5}}, "ground_state": {"method": "r²SCAN", "program": "our DFT code", "energy_above_hull_meV_per_atom": 60, "magnetic_order": "none"}, "run_times": {"this_property": ["Our DFT code, r²SCAN single point with Bader charges (13 atoms, 700 k-points): 35 s on 4 vCPUs (AMD EPYC)."]}}